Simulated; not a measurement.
{"material": "amorphous Hf₅₁Zr₃₉Ti₁₀ oxide", "family": "amorphous high-κ oxides", "design": {"base": "Hf", "second": "Ti", "second_percent": 10, "third": "Zr", "third_percent": 39, "fourth": null, "fourth_percent": 0, "nitrogen": 0}, "nominal_atomic_percent": {"Hf": 17.0, "O": 66.67, "Ti": 3.33, "Zr": 13.0}, "method": "One cell of this glass, which learned potentials quenched from the melt and DFT then relaxed. One cell's values scatter about the glass's. Springs kept the hot anions from pairing. So fast a quench leaves more disorder than a real glass has, and the composition may really crystallise or unmix. VASP then calculated the cells in r²SCAN+rVV10 at one k-point, without spin. A cell counts as relaxed if no force is over 0.15 eV/Å. A learned potential proposes how the ions follow a strain or a field, and directions in which it slides are pinned. That can leave one cell's modulus a fifth too high. The moduli are Voigt's averages, an upper bound. Neighbours are counted within 1.32 times the cation's usual distance to its three nearest anions, and their means are over the cations. The mean bond length averages each kind of bond's median. The formation energy is from the elements' crystals and molecules, whose runs had their own cutoff and k-meshes, with no correction. The electrons' responses are plain r²SCAN's. The spectrum is of independent electrons on a finer mesh, with the empty bands raised by HSE06's shift. Tauc's line is fitted where α is 30,000 to 200,000 per cm, and no gap is given where it ends well below the cells' lowest transitions. The index is at 633 nm, from ε∞ in a finite field, with that spectrum's dispersion.", "check_against_measurements": {"summary": "Against measurements on dense films and bulk glasses of oxides and oxynitrides, this method's mean error, and its root-mean-square error in a change, were: density 1% low and 5% (45 cases); Young's modulus 18% low and 21% (29 cases); index 1% high and 3% (34 cases); dielectric constant κ 3% low and 37% (76 cases); Tauc gap 13% low and 23% (31 cases, and 1 with no value). Over amorphous materials of all sorts, they were 1% high and 2% for 50 bond lengths, and 1% high and 13% for 53 coordination numbers. No formation energy or thermal conductivity was compared.", "properties": {"density": {"bar": "met", "least_change_taken_as_resolved": "12%"}, "Young's modulus": {"bar": "missed, with an error in a change of 21% (23% among films), against a bar of 11% and 64% for predicting no change", "least_change_taken_as_resolved": "26%"}, "refractive index": {"bar": "missed, with an error in a change of 4.1% among films, against a bar of 3.5% and 19% for predicting no change", "least_change_taken_as_resolved": "7%"}, "dielectric constant κ": {"bar": "missed, with an error in a change of 37% (45% among films), against a bar of 15% and 90% for predicting no change", "least_change_taken_as_resolved": "57%"}, "Tauc gap": {"bar": "missed, with an error in a change of 23%, against a bar of 9% and 39% for predicting no change", "least_change_taken_as_resolved": "26%"}, "mean bond length": {"bar": "missed, with an error in a change of 2.7% among films, against a bar of 2% and 22% for predicting no change", "least_change_taken_as_resolved": "4%"}, "mean coordination number": {"bar": "missed, with an error in a change of 13% (15% among films), against a bar of 10% and 69% for predicting no change", "least_change_taken_as_resolved": "17%"}}}, "known_limit": "In the comparison with measurements, five of nine films with much La or Zr had a calculated κ of 1.6 to 1.8 times the measured one, though two of LaLuO₃ had a third too little. So a rise in κ that comes from adding either may not be real.", "atoms_in_the_cell": {"Hf": 17, "O": 66, "Ti": 3, "Zr": 13}, "density_g_per_cm3": 7.173, "youngs_modulus_gpa": 132.604, "mean_coordination": 6.333, "mean_bond_length_angstrom": 2.105, "formation_energy_ev_per_atom": -3.63, "static_dielectric_constant": 19.076, "refractive_index": 2.129, "tauc_gap_ev": 4.855, "bulk_modulus_gpa": 98.554, "shear_modulus_gpa": 51.971, "electronic_dielectric_constant": 4.382, "hse06_gap_between_levels_at_gamma_ev": 4.789, "failures": [], "structure_from_the_learned_potential": {"cubic_cell_side_angstrom": 10.802, "positions_angstrom": {"Hf": [[7.385, 5.319, 0.265], [9.105, 2.948, 2.475], [3.148, 10.605, 3.173], [0.789, 4.666, 5.7], [0.156, 4.874, 0.698], [2.263, 2.701, 1.563], [4.68, 8.614, 0.192], [9.69, 6.782, 2.95], [10.189, 2.711, 8.042], [10.157, 10.228, 2.365], [4.671, 8.159, 5.829], [5.212, 2.592, 2.506], [2.112, 4.892, 9.074], [8.015, 8.355, 8.472], [8.478, 5.433, 5.635], [6.288, 3.198, 7.975], [4.042, 1.542, 9.863]], "O": [[7.867, 10.313, 9.243], [5.649, 6.583, 0.196], [8.348, 3.01, 8.713], [7.914, 6.781, 1.721], [8.357, 3.148, 0.588], [9.842, 4.501, 6.93], [6.091, 8.576, 4.416], [4.758, 1.641, 7.826], [5.383, 6.192, 3.067], [2.236, 1.215, 0.209], [9.35, 5.662, 10.619], [1.023, 6.022, 7.575], [8.458, 3.726, 4.27], [5.917, 8.35, 9.207], [6.295, 1.716, 9.674], [8.684, 6.846, 7.026], [7.379, 9.333, 6.834], [9.794, 9.937, 5.131], [0.098, 8.398, 2.665], [5.661, 6.815, 7.027], [3.668, 6.223, 9.045], [4.204, 2.756, 0.699], [3.701, 4.248, 2.798], [0.165, 4.165, 9.471], [0.251, 9.842, 0.582], [6.998, 1.443, 6.92], [2.759, 8.238, 7.013], [6.092, 4.26, 1.487], [2.294, 4.482, 0.406], [8.499, 0.302, 1.159], [3.321, 3.331, 8.971], [10.025, 7.972, 8.825], [5.488, 2.978, 4.488], [3.4, 9.662, 4.872], [3.063, 9.402, 1.627], [7.648, 6.486, 9.226], [0.324, 3.135, 4.544], [4.695, 4.05, 6.778], [10.27, 1.252, 9.506], [2.277, 8.927, 9.967], [3.366, 7.101, 0.988], [1.045, 6.563, 10.128], [5.078, 0.492, 2.468], [9.628, 1.192, 3.382], [2.669, 4.054, 5.315], [9.841, 1.602, 6.473], [1.324, 3.423, 7.383], [10.378, 5.943, 4.71], [0.904, 9.86, 7.891], [6.05, 4.635, 9.382], [4.745, 10.468, 10.053], [3.147, 1.842, 3.086], [1.115, 0.066, 3.259], [7.199, 4.058, 6.378], [0.271, 2.959, 1.539], [4.693, 9.873, 7.092], [8.397, 9.172, 3.032], [6.014, 8.908, 1.654], [3.668, 6.652, 5.049], [8.022, 6.901, 4.28], [9.555, 4.895, 2.245], [2.557, 0.842, 8.491], [7.278, 0.179, 4.567], [2.148, 1.142, 5.797], [7.169, 1.996, 2.767], [0.794, 6.287, 1.931]], "Ti": [[6.6, 7.46, 2.938], [5.521, 6.443, 8.797], [8.131, 9.412, 5.072]], "Zr": [[0.203, 1.185, 4.931], [1.522, 8.02, 1.025], [1.388, 7.915, 8.42], [8.253, 1.445, 10.23], [2.697, 10.275, 6.862], [7.299, 2.26, 5.064], [4.27, 5.304, 1.143], [4.382, 4.89, 4.772], [1.084, 10.798, 9.772], [9.781, 5.93, 8.644], [3.175, 2.7, 6.937], [6.988, 10.644, 2.52], [6.158, 10.77, 8.132]]}}, "structure_relaxed_by_dft": {"cubic_cell_side_angstrom": 10.785, "positions_angstrom": {"Hf": [[7.384, 5.303, 0.27], [9.085, 2.956, 2.47], [3.15, 10.596, 3.172], [0.803, 4.688, 5.694], [0.145, 4.856, 0.687], [2.257, 2.698, 1.58], [4.666, 8.587, 0.184], [9.677, 6.781, 2.945], [10.169, 2.71, 8.006], [10.144, 10.217, 2.363], [4.662, 8.147, 5.814], [5.215, 2.591, 2.525], [2.103, 4.868, 9.059], [8.0, 8.338, 8.456], [8.456, 5.425, 5.618], [6.27, 3.185, 7.964], [4.037, 1.552, 9.863]], "O": [[7.862, 10.298, 9.226], [5.646, 6.576, 0.185], [8.338, 3.019, 8.696], [7.897, 6.777, 1.714], [8.353, 3.156, 0.575], [9.829, 4.5, 6.903], [6.074, 8.57, 4.396], [4.748, 1.625, 7.824], [5.369, 6.177, 3.067], [2.241, 1.207, 0.223], [9.335, 5.656, 10.596], [1.044, 6.0, 7.54], [8.446, 3.739, 4.262], [5.909, 8.347, 9.189], [6.279, 1.715, 9.673], [8.664, 6.846, 7.014], [7.367, 9.327, 6.82], [9.797, 9.941, 5.11], [0.113, 8.398, 2.675], [5.665, 6.813, 7.024], [3.662, 6.204, 9.047], [4.2, 2.771, 0.711], [3.69, 4.24, 2.797], [0.152, 4.147, 9.445], [0.259, 9.831, 0.584], [6.973, 1.439, 6.928], [2.778, 8.212, 7.021], [6.095, 4.252, 1.499], [2.274, 4.463, 0.405], [8.494, 0.302, 1.151], [3.325, 3.319, 8.965], [10.008, 7.963, 8.817], [5.507, 2.974, 4.499], [3.378, 9.635, 4.87], [3.068, 9.374, 1.642], [7.641, 6.466, 9.211], [0.334, 3.155, 4.518], [4.689, 4.038, 6.786], [10.261, 1.245, 9.456], [2.278, 8.907, 9.958], [3.355, 7.071, 0.979], [1.032, 6.529, 10.091], [5.069, 0.487, 2.472], [9.595, 1.195, 3.375], [2.671, 4.041, 5.317], [9.714, 1.682, 6.385], [1.317, 3.407, 7.369], [10.362, 5.948, 4.699], [0.903, 9.833, 7.876], [6.039, 4.622, 9.382], [4.728, 10.442, 10.034], [3.163, 1.847, 3.1], [1.118, 0.113, 3.228], [7.191, 4.062, 6.381], [0.262, 2.949, 1.546], [4.689, 9.852, 7.066], [8.39, 9.153, 3.034], [6.005, 8.894, 1.641], [3.658, 6.633, 5.06], [7.997, 6.89, 4.268], [9.522, 4.897, 2.229], [2.552, 0.842, 8.476], [7.273, 0.166, 4.569], [2.126, 1.139, 5.789], [7.169, 1.986, 2.766], [0.77, 6.282, 1.918]], "Ti": [[6.58, 7.448, 2.922], [5.512, 6.419, 8.79], [8.135, 9.387, 5.072]], "Zr": [[0.197, 1.214, 4.908], [1.527, 8.011, 1.035], [1.384, 7.886, 8.41], [8.247, 1.44, 10.2], [2.689, 10.248, 6.849], [7.347, 2.239, 5.087], [4.268, 5.273, 1.126], [4.386, 4.871, 4.769], [1.09, 10.778, 9.754], [9.749, 5.917, 8.624], [3.169, 2.679, 6.927], [6.98, 10.621, 2.517], [6.124, 10.733, 8.144]]}}, "run_times": ["melt and quench on the learned potential PET-MAD-S 1.6 (with VASP's single points, to correct its pressure), 6 runs (99 to 102 atoms): 6,992 to 10,559 s each on 4 vCPUs (AMD EPYC).", "r²SCAN+rVV10 relaxation in VASP, 6 runs (99 to 102 atoms): 496 to 1,968 s each on 16 vCPUs (AMD EPYC, Intel Xeon).", "r²SCAN response to a field in VASP, 4 runs (99 to 102 atoms): 1,335 to 2,331 s each on 16 vCPUs (AMD EPYC).", "r²SCAN+rVV10 force constants in VASP, 4 runs (99 to 102 atoms): 748 to 1,079 s each on 16 vCPUs (AMD EPYC, Intel Xeon).", "r²SCAN+rVV10 elastic constants in VASP, 6 runs (99 to 102 atoms): 990 to 3,731 s each on 16 vCPUs (AMD EPYC).", "HSE06 levels in VASP, 4 runs (99 to 102 atoms): 290 to 341 s each on 16 vCPUs (AMD EPYC, Intel Xeon).", "r²SCAN optical spectrum in VASP, 4 runs (99 to 102 atoms): 870 to 1,063 s each on 16 vCPUs (AMD EPYC)."]}